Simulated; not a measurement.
{"formula": "UMn2Ge2", "space_group": "I4/mmm", "property": "surface energy and work function", "of": {"face": "(1 0 3)", "termination": "Mn, with Ge at 0.31 Å beneath it as cut"}, "method": {"name": "r²SCAN on a slab", "program": "dft", "known_error": "In our r²SCAN tests on four faces of Fe and Ni, work functions were 0.25 to 1.0 eV too low, and Fe's mean surface energy matched measurement; other magnets' are untested."}, "notes": ["Its f electrons can settle in other orbitals than the crystal's, which isn't checked directly. In our tests that moved a metal's surface energy by about 0.1 J/m², and made an oxide's far too high.", "The surface stress is rough: in our test on one face of a metal, it went from 0.8 to 1.9 N/m with the mesh and the thickness.", "The moments are sizes, for each element's outermost atoms, however deep those lie. Each is within a sphere whose radius is about 0.4 of its atom's shortest bond, so a change in that bond at the face changes the value by that alone.", "The slab is bare and stoichiometric. A learned potential (PET-OMat) chose its cut and starting positions, from which r²SCAN relaxed it. A reconstruction may have been missed, and no other thickness was tried.", "The values leave out spin–orbit coupling.", "The remaining notes are on the crystal's structure and ground state.", "A partly filled 5f shell has several states in r²SCAN, and a calculation can end in one that is up to 0.1 eV per atom above the lowest, with another gap and another ranking of the magnetic orders. In our tests, r²SCAN's volumes for metals with moments on uranium ran from 4% too small to 7% too large.", "DFT can miss strong correlation in the 5f bands of uranium, so the real states at the Fermi level may be quite different.", "r²SCAN can give a metal moments that are too large, or that the real one lacks, and can choose the wrong order.", "r²SCAN's large moments on Mn made several metals' volumes over 5% too large in our tests."], "caution": "Some of these results are doubtful; see the notes after them.", "values": {"surface_energy_J_per_m2": 1.23, "work_function_eV": 3.9, "tensile_surface_stress_averaged_over_directions_N_per_m": 0.2, "outer_atoms_move_out_from_slab_middle_A": {"Mn": -0.16}, "moment_within_spheres_of_topmost_atoms_μB": {"Mn": 3.93, "U": 2.54}, "their_moment_within_spheres_in_the_crystal_μB": {"Mn": 3.54, "U": 2.56}}, "structure": {"cell": {"a": 4.073, "c": 11.005}, "sites": [["U", "2a", 0, 0, 0], ["Mn", "4d", 0, 0.5, 0.25], ["Ge", "4e", 0, 0, 0.3841]], "relaxed_in": "r²SCAN", "starting_structure": "a measured one from the Crystallography Open Database", "slab": {"atoms": 40, "thickness_A": 11.0, "surface_cell": {"a": 3.99, "b": 16.62, "gamma": 90.0}}}, "ground_state": {"method": "r²SCAN", "program": "dft", "energy_above_hull_meV_per_atom": 0, "magnetic_order": "antiferromagnetic"}, "notes_on_the_results": {"notes": ["Those differ slightly, which adds to the error of any difference between the runs, and can by itself fail a check.", "The slab was started in the crystal's magnetic order, and no other was tried, but the spins of some U atoms near a face turned over.", "The cut breaks 18.1 U–Mn (3.35 to 3.50 Å), 12.1 U–Ge (3.15 Å), 6.0 Mn–Ge (2.51 Å), 6.0 Mn–Mn (2.88 Å) and 3.0 Ge–Ge (2.55 Å) bonds per nm², for the two new faces together.", "The remaining notes are on the crystal's structure and ground state.", "Its volume ends 7% larger than in the measured structure from which it began, which is beyond the usual error.", "The ground state's moments on uranium are the spins alone, without the orbital moments that spin–orbit coupling brings. The real moments on uranium, and their order, may be quite different, and in many such metals they vanish.", "In its magnetic order, a distortion strains the crystal by up to 2.0% and shifts atoms by up to 0.06 Å, which is averaged out in the structure that is given."]}, "run_times": {"this_property": ["The learned potential PET-OMat, first guess at the structure, which DFT may not use (10 atoms): 8 s on 4 vCPUs (Intel Xeon).", "The learned potential PET-OMat, screening and relaxations of candidate slabs, 3 runs (at most 96 atoms): from 27 s (1 face) to 5.7 min (13 faces) on 16 vCPUs (AMD EPYC), summing to 7.6 min.", "r²SCAN relaxation in a fixed cell, 3 runs (spin-polarised, cell with vacuum): from 3.2 min (10 atoms, 90 k-points, 6 steps) to 1.9 h (40 atoms, 30 k-points, 14 steps) on 16 vCPUs (AMD EPYC), summing to 2.2 h.", "r²SCAN single point, with its SCF unconverged (40 atoms, 56 k-points, spin-polarised, cell with vacuum): 47 min on 16 vCPUs (AMD EPYC).", "r²SCAN single point (40 atoms, 56 k-points, spin-polarised, cell with vacuum): 42 min on 32 vCPUs (AMD EPYC).", "r²SCAN single point, 7 runs (spin-polarised): from 88 s (10 atoms, 1,176 k-points) to 31 min (30 atoms, 70 k-points, cell with vacuum) on 16 vCPUs (AMD EPYC), summing to 51 min.", "r²SCAN relaxation in a fixed cell (30 atoms, 40 k-points, spin-polarised, cell with vacuum, 8 steps): 6.6 min on 16 vCPUs (AMD EPYC).", "r²SCAN relaxation in a fixed cell, with its SCF unconverged (30 atoms, 40 k-points, spin-polarised, cell with vacuum, 5 steps): 1.8 h on 16 vCPUs (AMD EPYC).", "r²SCAN relaxation in a fixed cell, unfinished (30 atoms, 40 k-points, spin-polarised, cell with vacuum): 5.0 h on 32 vCPUs (Intel Xeon).", "Together these used 276 vCPU-hours.", "These runs were for 5 cuts of its faces together."]}}